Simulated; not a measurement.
{"formula": "LuNbO4", "space_group": "C2/c", "property": "doping limits", "method": {"name": "r²SCAN supercells of the charged native defects, at one k-point, relaxed in VASP, given their energies by single points in our DFT code, corrected for their size, and set against HSE06's band edges", "program": "VASP 6.6.1 for the supercells' structures, with our DFT code for their energies, our DFT code for the band edges and the permittivity, and pydefect 0.10.1 for the correction", "known_error": "Where two crystals' limits differed by 0.75 eV or more, the one with the lower value had reached the higher measured carrier density in 26 of 26 p-type pairs, mostly against three oxides, and 36 of 47 n-type ones, and in wide gaps the limits can be too hopeful by 0.7 eV or more. Those tests had VASP's energies for the supercells, and not our DFT code's. The cells weren't relaxed again in our DFT code, which would usually change the energies only slightly."}, "notes": ["The limits are from vacancies of Lu, Nb and O; the vacancy of a whole NbO₄ ion; interstitial Lu, Nb and O; the antisites O on Lu, O on Nb, Lu on O, Nb on O, Nb on Lu and Lu on Nb. Net charges are in brackets, with any spin. With its electrons paired, each is taken at its usual charges, or, if it has none, at growing charges of both signs, up to one that is too great for it, and beyond 4 only as far as its ions' full charges lead. Unpaired electrons are tried where one of those states has a level for them. A listed state needn't be the defect's stable one anywhere in the gap, and at a high charge may include carriers that the host traps beside it. No molecular ion was calculated as an interstitial. The supercell has 60 atoms, and its images lie 9.7 Å apart. There, at one mean-value k-point, away from Γ, VASP relaxed 98 defect structures with PBEsol, and then, with r²SCAN, each defect's best at each charge that it held. A relaxation stops, often at its first step in the second functional, once it is predicted to gain under 4 meV more in the first or 8 meV in the second, and that gain is counted. One that runs out of steps may have up to 50 meV left. The size correction (after Kumagai and Oba) uses a static permittivity of 14 to 30 by axis.", "A limit is the Fermi level at which the first of these native defects costs nothing, and says nothing of whether a dopant dissolves or is shallow.", "Aligned by the mean electrostatic potential, HSE06's valence-band top lies 0.73 eV below r²SCAN's, and its conduction-band bottom 0.45 eV above r²SCAN's, whose gap is 4.04 eV with the supercell's settings. HSE06 can make a gap this wide too narrow, and both limits too hopeful. In our tests the limits were up to 0.7 eV too hopeful in main-group oxides and nitrides, and the gaps fell shortest in salts, while those of titanates and a tantalate were about right. The chemical potentials are bounded by the crystal's competing phases, calculated in our DFT code with r²SCAN at 0 K, and by O₂ at 1000 K and 1 bar, with free energies from CODATA and the NIST-JANAF tables. Any lower form of its own formula is ignored.", "The remaining notes are on the crystal's structure and ground state.", "In a wide-gap oxide of Ti, V, Nb, Ta, Mo or W, the gap in r²SCAN is typically 0 to 15% below the measured edge of absorption, by our tests."], "values": {"host_band_gap_eV": 5.23, "p_type_limit_above_valence_band_eV": 1.35, "n_type_limit_below_conduction_band_eV": 0.37, "growth_for_these_limits": "the best for each doping", "are_only_lower_bounds": true}, "structure": {"cell": {"a": 7.014, "b": 10.833, "c": 5.054, "beta": 132.17}, "sites": [["Lu", "4e", 0, 0.1282, 0.25], ["Nb", "4e", 0, 0.6097, 0.25], ["O", "8f", 0.1651, 0.2881, 0.6631], ["O", "8f", 0.2499, 0.0324, 0.793]], "relaxed_in": "r²SCAN", "starting_structure": "a calculated one from the Materials Project"}, "ground_state": {"method": "r²SCAN", "program": "our DFT code", "energy_above_hull_meV_per_atom": 0, "magnetic_order": "none"}, "notes_on_the_results": {"notes": ["The formation energies and limits are from single points in our DFT code with r²SCAN, at the same k-point, on the structures that VASP relaxed in that functional. The elements' energies are our DFT code's too, as the chemical potentials are. The structures, the spins and the orbitals that decide which states count are VASP's. So are r²SCAN's own gap and band edges above, and the energy by which the perfect crystal traps a carrier, which therefore compares only roughly with the energies here. For Lu on O (2−, spin 1/2) our DFT code didn't reach VASP's electronic state, so the energy is VASP's, plus the two codes' difference at that defect's nearest other charge, if it has one.", "p-type limit: 1.35 eV, counted from the valence-band top into the gap. With the Fermi level there, the NbO₄ vacancy (3+) and Nb on Lu (2+) cost nothing. This is in the growth that favours p-type doping most, with chemical potentials, counted from the elements at 0 K, of −8.16 eV for Lu, −7.99 eV for Nb and −1.10 eV for O, in equilibrium with O₂ gas at 1000 K and 1 bar.", "In that growth, with the Fermi level at the valence-band top, the formation energies, in the order in which the donors would pin it, are −4.04 eV for the NbO₄ vacancy (3+), −2.69 eV for Nb on Lu (2+), −2.38 eV for the O vacancy (2+), −6.55 eV for Nb on O (7+), −3.77 eV for Nb on O (6+, spin 1/2), −2.56 eV for Lu on O (5+), −0.39 eV for Nb on O (5+), 0.06 eV for Lu on O (4+, spin 1/2), 2.03 eV for Nb on O (4+, spin 1/2), 0.63 eV for Nb on Lu (+, spin 1/2), 3.81 eV for O on Nb (4+, spin 3/2), 1.04 eV for the O vacancy (+, spin 1/2), 3.44 eV for Lu on O (3+), 2.61 eV for interstitial Lu (2+, spin 1/2), 4.32 eV for O on Nb (3+, spin 1), 4.82 eV for Nb on O (3+), 5.02 eV for O on Nb (2+, spin 1/2), 7.20 eV for Lu on O (2+, spin 1/2), 8.19 eV for Nb on O (2+, spin 1/2), 6.54 eV for O on Nb (+, spin 1), 7.39 eV for O on Lu (+), 11.19 eV for Lu on O (+, spin 1) and 11.56 eV for Nb on O (+). The energy of interstitial Lu (3+) isn't given, since its structure may not be the lowest. The energy of interstitial Nb (5+) isn't given, since its structure may not be the lowest. The energy of interstitial Nb (4+) isn't given, since its structure may not be the lowest. Around the NbO₄ vacancy (3+), its 8 nearest Lu (at first 3.51 to 3.75 Å away) move about 0.15 Å outwards, and its 4 nearest Nb (at first 3.54 to 3.92 Å away) move about 0.1 Å inwards, counted from where the ion's middle was.", "n-type limit: 0.37 eV, counted from the conduction-band bottom into the gap. With the Fermi level there, the Lu vacancy (3−) and Lu on Nb (2−) cost nothing. This is in the growth that favours n-type doping most, with chemical potentials, counted from the elements at 0 K, of −4.11 eV for Lu, −0.48 eV for Nb and −3.99 eV for O, in equilibrium with solid Nb₂O₃ (structure by analogy). The limit depends on how stable solid Nb₂O₃ really is, for which only a predicted structure was used.", "In that growth, with the Fermi level at the conduction-band bottom, the formation energies, in the order in which the acceptors would pin it, are −1.11 eV for the Lu vacancy (3−), −0.74 eV for Lu on Nb (2−), an uncertain amount for the Nb vacancy (5−), −0.18 eV for O on Lu (5−), 0.58 eV for interstitial O (3−, spin 1/2), an uncertain amount for O on Nb (6−, spin 1/2), 2.44 eV for O on Lu (4−, spin 1/2), an uncertain amount for the Nb vacancy (4−, spin 1/2), an uncertain amount for O on Nb (5−), 4.45 eV for O on Lu (3−), an uncertain amount for O on Nb (4−, spin 1/2), 7.89 eV for Lu on O (3−), 8.96 eV for O on Nb (3−), 3.28 eV for interstitial O (−, spin 1/2), 3.31 eV for Lu on Nb (−, spin 1/2), 7.47 eV for O on Lu (2−, spin 1/2), 8.13 eV for Lu on O (2−, spin 1/2), 4.26 eV for Nb on O (−), 11.33 eV for O on Nb (2−, spin 1/2), 7.85 eV for Lu on O (−, spin 1), 11.35 eV for O on Lu (−) and 14.83 eV for O on Nb (−, spin 1). The energy of interstitial O (2−) isn't given, since its structure may not be the lowest. Where an amount is called uncertain, the potentials at the distant atoms, on which its correction for the supercell's size is aligned, disagree among themselves. Where a defect costs more at a greater charge, by these energies it never takes that charge with the Fermi level in the gap. Around the Lu vacancy (3−), its 8 nearest O (at first 2.27 to 2.37 Å away) move about 0.15 Å outwards.", "O on Lu (3+) and O on Lu (2+) are left out, since each doesn't hold that charge here, and takes electrons from the valence band or from distant atoms. O on Nb (7−), Nb on O (3−) and Nb on O (2−) are left out, since each doesn't hold that charge here, and gives electrons to the conduction band or to distant atoms. Whether a defect holds a charge was tested only in PBEsol or r²SCAN, so a state that is left out might be held with the Fermi level between r²SCAN's band edge and HSE06's. The n-type limit lies beyond r²SCAN's own band edge, so such a state could pin the Fermi level sooner. A hole or an electron in a wide orbital that is made of a band's own states is taken to move with that band's edge from r²SCAN to HSE06. The formation energies above include that change, which is 0.90 eV for Lu on O (3−) and 0.90 eV for Lu on O (2−, spin 1/2).", "A self-trapped electron in the perfect crystal, which isn't counted here, costs nothing with the Fermi level 0.65 eV below the conduction-band bottom, by VASP, so it may pin the Fermi level there first."]}, "run_times": {"this_property": ["Our DFT code, r²SCAN single point, 51 runs: from 7 s (12 atoms, 75 k-points) to 1.9 min (60 atoms, 1 k-point, spin-polarised, charged cell) on 4 vCPUs, summing to 35 min.", "Our DFT code, HSE06 single point with band energies (12 atoms, 45 k-points, bands at 6 k-points): 54 s on 16 vCPUs (AMD EPYC).", "Our DFT code, r²SCAN single point with band energies (12 atoms, 128 k-points, bands at 4 k-points): 8 s on 4 vCPUs (AMD EPYC).", "Our DFT code, r²SCAN DFPT Γ-point phonons, permittivity and Born charges with their ground state (12 atoms, 75 k-points, further k-points of its own for the field's response): 22 s on 16 vCPUs (AMD EPYC).", "pydefect, finite-size charge corrections, 154 runs: 2 to 4 s each on 4 vCPUs, summing to 6.0 min.", "Its runs, timed or not, include those on the perfect crystal, and any on an element, but not those behind its hull of competing phases."]}}